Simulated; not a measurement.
{"formula": "MgAu3Ga", "space_group": "Pmmn", "property": "Mössbauer parameters", "of": {"nucleus": "197Au"}, "method": {"name": "r²SCAN", "program": "dft", "known_error": "Those of linear gold(I) were 11 to 38% too small, and those of square-planar gold(III) up to 1.9 mm/s off, most of all where the measured one is near zero."}, "notes": ["Spin–orbit coupling is left out, which can move the gradients at and beside Au. In our tests it moved some heavy elements' by next to nothing, and Bi's in Bi₂Se₃ by over half.", "The line was fitted to shifts from −1.47 to +2.45 mm/s, so one outside that range may be further off."], "values": {"sites": {"Au1": {"isomer_shift_mm_per_s": null, "quadrupole_splitting_mm_per_s": -0.86, "Vzz_1e21_V_per_m2": -8.0, "asymmetry": 0.31, "Vzz_axis": "along c (towards a neighbouring Ga)"}, "Au2": {"isomer_shift_mm_per_s": null, "quadrupole_splitting_mm_per_s": -1.72, "Vzz_1e21_V_per_m2": -15.8, "asymmetry": 0.42, "Vzz_axis": "along b (towards a neighbouring Au)"}}}, "structure": {"origin_choice": 2, "cell": {"a": 4.471, "b": 5.666, "c": 7.201}, "sites": [["Mg", "2a", 0.25, 0.25, 0.1408], ["Au", "2b", 0.25, 0.75, 0.0782], ["Au", "4e", 0.25, 0.0044, 0.7251], ["Ga", "2b", 0.25, 0.75, 0.4304]], "relaxed_in": "r²SCAN", "starting_structure": "a calculated one from the Alexandria database"}, "ground_state": {"method": "r²SCAN", "program": "dft", "energy_above_hull_meV_per_atom": 66, "magnetic_order": "none"}, "notes_on_the_results": {"notes": ["The parameters are for atoms at rest. Velocities are for the γ ray of 77.3 keV. The splitting has the sign of eQVzz, for the ground level's tabulated quadrupole moment Q of +547 mb (Stone, IAEA, INDC(NDS)-0833, 2021). A site's number counts its element's sites in the structure's order.", "At Au1 the isomer shift comes out as +2.95 mm/s.", "At Au2 the isomer shift comes out as +2.05 mm/s.", "By Löwdin's projections in the DFT code, Au1's d orbitals hold 9.76 electrons, and dxy + dx²−y² − (dxz + dyz)/2 − dz² is +0.07, with z along the axis of Vzz; Au2's d orbitals hold 9.71 electrons, and dxy + dx²−y² − (dxz + dyz)/2 − dz² is +0.02, with z along the axis of Vzz. These counts move charge from anions to cations, so they compare only between sites with like neighbours, and to about 0.03 electron. A positive imbalance makes Vzz more positive, but uneven p orbitals, which aren't counted, often outweigh it.", "The isomer shift is against a source in Pt, from the density at the nucleus by a straight line that is fitted to the measured shifts of 12 sites. It misses those by nearly a fifth of their range, so the shift isn't given as a value."]}, "run_times": {"this_property": ["r²SCAN single point with electric field gradients (10 atoms, 2,080 k-points): 3.6 min on 4 vCPUs (Intel Xeon).", "r²SCAN single point with electric field gradients on a coarser k-mesh as a check (10 atoms, 960 k-points): 69 s on 4 vCPUs (Intel Xeon).", "r²SCAN single point (10 atoms, 480 k-points): 34 s on 4 vCPUs (Intel Xeon).", "Together these used 21 vCPU-minutes."]}}